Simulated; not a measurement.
{"material": "amorphous SiO₂/largely crystalline HfO₂ with an oxide layer of 75% Ba and 25% Ca", "family": "dipole layers between amorphous silica and largely crystalline hafnia", "design": {"dopant": "Ca", "codopant": "Ba", "share": 75}, "added_cations_1e14_per_cm2": {"Ba": 5.44, "Ca": 1.81}, "method": "Learned potentials made this structure. NEP89 quenched the two films, and PET-MAD relaxed them, and then, with every mass set to 25 u, melted the middle of the stack at 5000 K, held it at 3200 K for 4.5 ps, cooled it to 1400 K in 9 ps and then to 100 K, and relaxed it. r²SCAN at 500 eV (PAW, Γ point, dipole correction) then relaxed it for up to 12 steps, towards 0.12 eV/Å. Atoms tagged 0 stayed where the potentials put them, and those tagged 2 moved as one body. The undoped stacks' and crystalline oxides' values were calculated beforehand in the DFT code, with the same PAW files. A threshold shift is the vacuum step of a blank, which is the same stack with a layer of HfO₂, less this stack's.", "check_against_measurements": "This method missed its check: for six elements, differences between mean shifts were 0.32 V off, where 0.25 was allowed and predicting no change gives 0.44. That supports a large change's direction, and not its size. The other quantities are unchecked. No measured shift was compared for Ba. No measured shift was compared for Ca.", "limits": "There is no silicon channel, gate metal or fixed charge, and the layer was put at the interface by hand. The potentials have no explicit long-range electrostatics. PET-MAD's energies favour large dipoles more than r²SCAN's do, so it probably exaggerates differences between layers. The slab's free faces can set its gap. The melt's height is fixed by an assumed volume for each oxide, which the added thickness mostly repeats.", "note": "This is one small glass. Its step scatters from glass to glass by 0.6 to 1.2 V, depending on the layer, so only the mean of many is a prediction. A state's shares are as the DFT code divides it among the atoms, and another division would give other shares.", "zero_of_the_shifts": "The blank only adds HfO₂ to HfO₂, which should shift nothing, yet its vacuum step lies 0.26 ± 0.05 V from that of the stack with no layer, for an unknown cause. So the zero of these shifts is unsure by about that much, and those from the blank were mostly more negative than the measured ones.", "threshold_shift_of_all_cells_V": {"mean": -1.33, "standard_error": 0.085, "cells": 128, "mean_from_the_stack_with_no_layer": -1.065}, "r2SCAN": {"vacuum_step_hafnia_less_silica_eV": 2.069, "slab_gap_eV": 2.084, "highest_filled_state_shares": {"O": 0.96, "Si": 0.0, "Hf": 0.04, "Ba": 0.0, "Ca": 0.0}, "lowest_empty_state_shares": {"O": 0.71, "Si": 0.25, "Hf": 0.0, "Ba": 0.03, "Ca": 0.01}, "threshold_shift_V": -3.53, "largest_force_left_eV_per_angstrom": 0.1, "dopants": {"Ba": {"effective_coordination_number": 5.05, "oxygen_bond_angstrom": 2.659, "share_of_its_oxygens_on_Si": 0.58, "share_of_its_oxygens_on_Hf": 0.5}, "Ca": {"effective_coordination_number": 4.28, "oxygen_bond_angstrom": 2.312, "share_of_its_oxygens_on_Si": 0.4, "share_of_its_oxygens_on_Hf": 0.6}}, "Si_O_Si_bridges": 43, "oxygens_on_one_Si": 10, "O_O_bonds": 0}, "structure_from_the_learned_potentials": {"cell_angstrom": [10.5, 10.5, 30.0], "elements": "O Si O O O O O O O O O O O Si Si Si O O Si Si O O O O Si Si O Si Si O Si O Si O O O O Si O Si Si O O O Si O O O O O Si O O O O O O O Si O Si O Si O O Si Si Si Si O O O Hf O O Hf Hf O O O O O O O O O O O O Hf O O O Hf O Hf O O O O O O Hf O Hf O O Hf Hf Hf O O Hf O O O Hf Hf O O O O Hf O Hf Hf O Hf O Hf O Hf O O Hf Hf O O O Hf O O O Hf O Ba O O Ba Ba O O O Ca O Ba Ba Ba Ca O", "tags": "0110011100010000110011011111000110010011100000101001011000011110001100111112112222211121222111121121222111221121222211221121212211222112221112121111111111111111", "positions_angstrom": [[9.02, 7.674, 6.38], [10.076, 7.13, 11.421], [9.763, 5.822, 12.385], [6.569, 7.898, 8.989], [5.704, 0.952, 8.031], [1.437, 10.038, 13.476], [6.189, 2.718, 12.723], [2.336, 1.938, 9.86], [7.184, 9.766, 6.442], [5.627, 4.313, 5.814], [6.888, 3.154, 7.698], [1.162, 3.679, 11.876], [9.786, 10.264, 6.339], [10.114, 6.482, 6.718], [3.222, 9.884, 6.66], [6.782, 3.162, 6.07], [0.153, 8.466, 12.032], [0.884, 7.604, 14.74], [4.653, 4.762, 7.079], [9.652, 3.538, 6.354], [5.724, 6.048, 10.698], [8.369, 7.552, 15.699], [3.261, 10.345, 8.212], [5.846, 2.66, 10.084], [4.807, 6.945, 11.718], [2.242, 6.205, 10.057], [0.75, 6.448, 10.567], [8.83, 8.956, 16.323], [9.175, 4.836, 8.976], [6.327, 1.685, 5.579], [5.993, 0.391, 6.507], [7.246, 9.826, 10.638], [0.812, 9.964, 11.95], [0.166, 2.249, 6.213], [3.303, 5.57, 6.655], [9.517, 8.724, 17.78], [5.41, 5.811, 8.045], [2.508, 6.942, 7.072], [1.863, 9.98, 10.604], [5.2, 2.259, 11.589], [7.846, 8.627, 9.713], [2.224, 7.022, 8.664], [3.272, 8.268, 6.579], [9.987, 6.098, 8.31], [8.67, 9.215, 6.87], [1.891, 0.118, 6.038], [8.727, 7.57, 10.587], [4.352, 3.371, 7.916], [6.639, 9.871, 13.274], [10.084, 5.055, 5.907], [0.534, 0.724, 6.742], [9.7, 4.151, 10.323], [1.067, 7.062, 6.36], [10.218, 0.582, 11.717], [3.728, 3.009, 11.72], [8.748, 9.251, 8.492], [8.274, 3.358, 5.498], [9.363, 3.619, 7.937], [5.638, 2.512, 8.504], [3.253, 6.739, 11.211], [6.015, 9.838, 11.836], [1.907, 9.7, 16.026], [10.073, 4.225, 11.944], [4.597, 10.316, 5.939], [0.81, 0.624, 8.371], [6.348, 6.304, 9.245], [2.394, 3.265, 10.812], [0.907, 9.184, 14.899], [2.168, 0.381, 9.261], [7.698, 5.417, 9.24], [5.127, 8.515, 11.509], [2.516, 4.604, 9.869], [3.676, 1.993, 19.255], [7.077, 4.66, 15.492], [7.343, 8.596, 20.84], [2.059, 0.867, 24.069], [2.202, 9.808, 20.345], [1.764, 5.004, 18.889], [3.808, 7.265, 24.501], [3.808, 10.072, 24.442], [7.307, 10.074, 24.449], [7.31, 2.016, 24.5], [3.808, 4.823, 24.447], [3.494, 10.45, 18.874], [7.382, 3.34, 20.789], [4.195, 6.092, 20.267], [9.048, 4.87, 22.493], [9.833, 1.436, 19.114], [9.057, 7.591, 22.686], [9.057, 0.869, 24.072], [5.557, 10.118, 22.488], [3.591, 6.422, 16.521], [6.824, 6.049, 20.427], [6.044, 10.366, 17.863], [0.268, 9.169, 20.76], [2.058, 6.117, 24.074], [7.49, 9.877, 16.405], [0.164, 3.935, 20.893], [9.047, 10.118, 22.487], [9.04, 3.353, 12.745], [7.306, 4.825, 24.455], [5.557, 4.869, 22.492], [5.559, 0.868, 24.073], [2.28, 2.595, 17.918], [5.594, 4.432, 20.158], [7.767, 0.036, 19.11], [3.808, 2.013, 24.499], [0.309, 3.454, 22.974], [0.668, 2.83, 19.289], [2.231, 6.169, 20.353], [2.056, 4.865, 22.491], [9.397, 6.802, 19.724], [3.81, 8.703, 22.97], [2.059, 2.339, 22.682], [5.558, 7.59, 22.688], [2.056, 10.114, 22.486], [5.615, 7.719, 20.332], [8.79, 5.03, 20.294], [0.306, 10.073, 24.439], [0.309, 7.265, 24.499], [4.315, 3.53, 15.937], [6.997, 4.287, 18.576], [0.309, 8.702, 22.969], [1.902, 1.383, 20.222], [7.308, 3.459, 22.976], [9.052, 8.921, 19.744], [7.31, 7.267, 24.502], [3.809, 3.454, 22.973], [9.429, 3.884, 18.685], [7.961, 2.128, 18.968], [0.31, 2.014, 24.498], [9.057, 6.12, 24.077], [5.561, 2.341, 22.687], [4.53, 3.972, 18.447], [6.12, 3.687, 16.871], [5.559, 6.118, 24.077], [9.058, 2.342, 22.685], [0.307, 4.824, 24.444], [3.889, 8.766, 20.942], [2.963, 4.625, 17.135], [1.442, 4.51, 15.894], [2.058, 7.588, 22.684], [7.322, 2.056, 16.986], [7.308, 8.708, 22.973], [4.794, 10.21, 16.336], [3.042, 1.336, 15.392], [9.864, 9.765, 15.264], [5.102, 6.38, 13.168], [8.033, 1.22, 14.467], [5.912, 7.927, 15.284], [5.062, 0.633, 11.485], [3.978, 3.259, 20.838], [2.058, 7.854, 19.387], [6.994, 4.713, 13.347], [5.67, 1.61, 18.913], [2.452, 5.855, 14.08], [8.786, 1.553, 10.159], [9.852, 5.833, 16.825], [3.227, 8.548, 17.435], [5.609, 8.471, 18.493]]}, "structure_after_r2SCAN": {"cell_angstrom": [10.5, 10.5, 30.0], "elements": "O Si O O O O O O O O O O O Si Si Si O O Si Si O O O O Si Si O Si Si O Si O Si O O O O Si O Si Si O O O Si O O O O O Si O O O O O O O Si O Si O Si O O Si Si Si Si O O O Hf O O Hf Hf O O O O O O O O O O O O Hf O O O Hf O Hf O O O O O O Hf O Hf O O Hf Hf Hf O O Hf O O O Hf Hf O O O O Hf O Hf Hf O Hf O Hf O Hf O O Hf Hf O O O Hf O O O Hf O Ba O O Ba Ba O O O Ca O Ba Ba Ba Ca O", "tags": "0110011100010000110011011111000110010011100000101001011000011110001100111112112222211121222111121121222111221121222211221121212211222112221112121111111111111111", "positions_angstrom": [[9.02, 7.674, 6.38], [10.095, 7.213, 11.445], [9.797, 5.89, 12.392], [6.569, 7.898, 8.989], [5.704, 0.952, 8.031], [1.692, 10.073, 13.366], [6.29, 2.726, 12.616], [2.368, 1.946, 9.855], [7.184, 9.766, 6.442], [5.627, 4.313, 5.814], [6.888, 3.154, 7.698], [1.19, 3.729, 11.864], [9.786, 10.264, 6.339], [10.114, 6.482, 6.718], [3.222, 9.884, 6.66], [6.782, 3.162, 6.07], [0.137, 8.567, 12.037], [1.138, 7.725, 14.69], [4.653, 4.762, 7.079], [9.652, 3.538, 6.354], [5.729, 6.046, 10.688], [8.802, 7.701, 15.717], [3.261, 10.345, 8.212], [5.805, 2.674, 10.071], [4.855, 6.992, 11.702], [2.255, 6.234, 10.076], [0.778, 6.53, 10.591], [9.206, 9.137, 16.28], [9.175, 4.836, 8.976], [6.327, 1.685, 5.579], [5.993, 0.391, 6.507], [7.227, 9.868, 10.584], [0.906, 10.014, 11.94], [0.166, 2.249, 6.213], [3.303, 5.57, 6.655], [9.986, 9.009, 17.692], [5.41, 5.811, 8.045], [2.508, 6.942, 7.072], [1.902, 9.953, 10.565], [5.198, 2.267, 11.582], [7.842, 8.652, 9.71], [2.224, 7.022, 8.664], [3.272, 8.268, 6.579], [9.987, 6.098, 8.31], [8.67, 9.215, 6.87], [1.891, 0.118, 6.038], [8.73, 7.609, 10.601], [4.352, 3.371, 7.916], [6.769, 9.925, 13.203], [10.084, 5.055, 5.907], [0.534, 0.724, 6.742], [9.734, 4.215, 10.328], [1.067, 7.062, 6.36], [10.359, 0.683, 11.73], [3.743, 3.03, 11.725], [8.748, 9.251, 8.492], [8.274, 3.358, 5.498], [9.363, 3.619, 7.937], [5.638, 2.512, 8.504], [3.301, 6.781, 11.185], [6.045, 9.87, 11.826], [2.262, 9.801, 15.931], [10.125, 4.314, 11.942], [4.597, 10.316, 5.939], [0.81, 0.624, 8.371], [6.348, 6.304, 9.245], [2.406, 3.277, 10.81], [1.22, 9.302, 14.837], [2.168, 0.381, 9.261], [7.698, 5.417, 9.24], [5.159, 8.554, 11.474], [2.523, 4.63, 9.877], [4.226, 2.267, 19.054], [7.17, 5.109, 15.376], [7.908, 8.833, 20.647], [2.673, 1.122, 23.881], [2.804, 10.04, 20.201], [2.32, 5.241, 18.708], [4.422, 7.521, 24.313], [4.422, 10.328, 24.254], [7.92, 10.33, 24.261], [7.924, 2.271, 24.312], [4.422, 5.078, 24.259], [4.245, 10.697, 18.739], [7.964, 3.593, 20.573], [4.755, 6.296, 20.137], [9.662, 5.125, 22.305], [10.345, 1.636, 18.898], [9.671, 7.846, 22.498], [9.671, 1.124, 23.884], [6.171, 10.373, 22.3], [3.935, 6.603, 16.288], [7.432, 6.264, 20.24], [6.366, 10.495, 17.804], [0.875, 9.446, 20.576], [2.672, 6.373, 23.886], [7.857, 10.033, 16.34], [0.795, 4.171, 20.703], [9.661, 10.374, 22.3], [9.084, 3.418, 12.707], [7.92, 5.081, 24.267], [6.171, 5.125, 22.304], [6.173, 1.123, 23.885], [2.786, 2.787, 17.728], [6.178, 4.676, 19.969], [8.16, 0.335, 18.94], [4.422, 2.269, 24.311], [0.923, 3.709, 22.786], [1.179, 3.031, 19.104], [2.791, 6.361, 20.22], [2.67, 5.12, 22.303], [10.007, 7.071, 19.621], [4.424, 8.958, 22.783], [2.673, 2.594, 22.494], [6.172, 7.846, 22.5], [2.67, 10.369, 22.298], [6.185, 7.901, 20.2], [9.392, 5.295, 20.177], [0.92, 10.328, 24.251], [0.923, 7.521, 24.311], [4.725, 3.633, 15.75], [7.488, 4.513, 18.352], [0.923, 8.958, 22.782], [2.468, 1.573, 19.984], [7.922, 3.714, 22.788], [9.604, 9.252, 19.646], [7.924, 7.522, 24.314], [4.423, 3.71, 22.785], [9.972, 4.137, 18.552], [8.485, 2.392, 18.701], [0.924, 2.269, 24.31], [9.671, 6.375, 23.889], [6.174, 2.596, 22.5], [5.007, 4.27, 18.251], [6.54, 3.857, 16.737], [6.173, 6.374, 23.89], [9.672, 2.598, 22.498], [0.921, 5.079, 24.257], [4.496, 9.001, 20.754], [3.421, 4.784, 16.946], [1.835, 4.615, 15.781], [2.672, 7.843, 22.496], [8.028, 2.461, 16.67], [7.922, 8.963, 22.786], [5.214, 10.294, 16.193], [3.464, 1.43, 15.345], [10.203, 9.93, 15.172], [5.197, 6.442, 13.14], [8.326, 1.237, 14.458], [6.328, 7.815, 15.37], [5.05, 0.647, 11.49], [4.598, 3.454, 20.639], [2.64, 8.064, 19.259], [6.966, 4.771, 13.317], [6.178, 1.985, 18.407], [2.637, 5.976, 13.984], [8.571, 1.717, 10.617], [10.458, 6.177, 16.886], [3.678, 8.681, 17.29], [6.073, 8.543, 18.322]]}, "run_times": ["melt and quench of 2 cells with the learned potential PET-MAD, 64 runs (160 atoms): 2,040 to 4,809 s each on 4 vCPUs (AMD EPYC, Intel Xeon).", "r²SCAN relaxation, 128 runs (160 atoms): 93 to 1,182 s each on 16 vCPUs (AMD EPYC, Intel Xeon).", "HSE06 single point, 4 runs (160 atoms): 399 to 710 s each on 16 vCPUs (AMD EPYC, Intel Xeon)."]}